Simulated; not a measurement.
{"material": "amorphous Sn₇₃Hf₂₇ oxide", "family": "amorphous oxide semiconductors", "design": {"base": "Sn", "second": "Hf", "second_percent": 27, "third": null, "third_percent": 0, "fourth": null, "fourth_percent": 0}, "nominal_atomic_percent": {"Hf": 9.0, "O": 66.67, "Sn": 24.33}, "method": "One cell of this glass, which learned potentials quenched from the melt and DFT then relaxed. One cell's values scatter about the glass's. Springs kept the hot anions from pairing. So fast a quench leaves more disorder than a real glass has, and the composition may really crystallise or unmix. VASP then calculated the cells in r²SCAN+rVV10 at one k-point, without spin. A cell counts as relaxed if no force is over 0.15 eV/Å. A learned potential proposes how the ions follow a strain or a field, and directions in which it slides are pinned. That can leave one cell's modulus a fifth too high. The moduli are Voigt's averages, an upper bound. Neighbours are counted within 1.32 times the cation's usual distance to its three nearest anions, and their means are over the cations. The mean bond length averages each kind of bond's median. The formation energy is from the elements' crystals and molecules, whose runs had their own cutoff and k-meshes, with no correction. The electrons' responses are plain r²SCAN's. The spectrum is of independent electrons on a finer mesh, with the empty bands raised by HSE06's shift. Tauc's line is fitted where α is 30,000 to 200,000 per cm, and no gap is given where it ends well below the cells' lowest transitions. The index is at 633 nm, from ε∞ in a finite field, with that spectrum's dispersion.", "check_against_measurements": {"summary": "Against measurements on dense films and bulk glasses of oxides and oxynitrides, this method's mean error, and its root-mean-square error in a change, were: density 1% low and 5% (45 cases); Young's modulus 18% low and 21% (29 cases); index 1% high and 3% (34 cases); dielectric constant κ 3% low and 37% (76 cases); Tauc gap 13% low and 23% (31 cases, and 1 with no value). Over amorphous materials of all sorts, they were 1% high and 2% for 50 bond lengths, and 1% high and 13% for 53 coordination numbers. No formation energy or thermal conductivity was compared.", "properties": {"density": {"bar": "met", "least_change_taken_as_resolved": "12%"}, "Young's modulus": {"bar": "missed, with an error in a change of 21% (23% among films), against a bar of 11% and 64% for predicting no change", "least_change_taken_as_resolved": "26%"}, "refractive index": {"bar": "missed, with an error in a change of 4.1% among films, against a bar of 3.5% and 19% for predicting no change", "least_change_taken_as_resolved": "7%"}, "dielectric constant κ": {"bar": "missed, with an error in a change of 37% (45% among films), against a bar of 15% and 90% for predicting no change", "least_change_taken_as_resolved": "57%"}, "mean bond length": {"bar": "missed, with an error in a change of 2.7% among films, against a bar of 2% and 22% for predicting no change", "least_change_taken_as_resolved": "4%"}, "mean coordination number": {"bar": "missed, with an error in a change of 13% (15% among films), against a bar of 10% and 69% for predicting no change", "least_change_taken_as_resolved": "17%"}}}, "atoms_in_the_cell": {"Hf": 9, "O": 66, "Sn": 24}, "density_g_per_cm3": 7.557, "youngs_modulus_gpa": 152.792, "mean_coordination": 6.152, "mean_bond_length_angstrom": 2.086, "formation_energy_ev_per_atom": -2.294, "bulk_modulus_gpa": 142.84, "shear_modulus_gpa": 57.801, "failures": [], "structure_from_the_learned_potential": {"cubic_cell_side_angstrom": 10.674, "positions_angstrom": {"Hf": [[1.997, 9.831, 3.594], [3.624, 9.951, 10.446], [0.613, 7.266, 0.696], [4.9, 2.323, 9.666], [7.519, 3.213, 0.887], [2.044, 4.26, 9.622], [10.559, 3.292, 6.206], [8.225, 3.613, 4.246], [3.281, 8.769, 6.51]], "O": [[6.749, 2.726, 5.479], [3.793, 9.035, 3.657], [7.0, 8.195, 9.478], [5.276, 6.147, 8.859], [1.283, 3.314, 0.6], [1.884, 3.033, 5.773], [7.218, 8.27, 6.918], [6.652, 4.969, 1.039], [4.556, 6.341, 2.806], [0.483, 1.369, 6.936], [2.309, 4.123, 2.971], [9.815, 8.512, 5.889], [0.913, 8.302, 2.498], [4.178, 4.59, 5.319], [7.894, 2.166, 2.714], [9.266, 3.059, 10.464], [4.377, 8.114, 0.516], [7.013, 5.218, 3.797], [4.998, 0.315, 9.271], [5.832, 2.136, 0.843], [9.148, 7.024, 0.854], [0.548, 4.085, 8.075], [0.477, 5.792, 5.642], [3.41, 1.376, 0.36], [4.12, 8.653, 8.545], [1.735, 8.145, 4.981], [5.017, 10.206, 1.338], [0.085, 10.479, 4.197], [5.811, 0.469, 3.704], [7.706, 10.518, 9.919], [0.509, 5.883, 2.304], [8.146, 10.282, 4.817], [2.417, 10.446, 5.742], [6.211, 7.876, 4.219], [2.392, 0.028, 8.668], [4.168, 1.835, 5.903], [6.957, 7.966, 1.699], [10.289, 3.896, 4.215], [2.89, 1.254, 3.26], [0.379, 5.562, 10.168], [0.032, 1.846, 2.307], [10.189, 8.641, 10.186], [8.971, 10.061, 1.77], [7.094, 0.691, 7.256], [9.331, 1.815, 5.099], [5.259, 3.456, 7.904], [4.728, 3.273, 2.917], [4.181, 6.991, 6.122], [1.425, 8.392, 7.657], [2.766, 5.742, 8.344], [2.074, 10.216, 1.413], [5.039, 9.89, 6.529], [2.019, 8.39, 10.194], [3.99, 3.983, 10.56], [6.371, 5.549, 6.544], [8.704, 4.328, 6.131], [7.008, 2.439, 9.422], [8.918, 4.38, 2.156], [9.09, 2.658, 7.821], [0.099, 0.773, 10.101], [9.007, 7.102, 3.771], [7.65, 4.845, 8.875], [2.911, 2.69, 8.593], [9.339, 6.515, 8.158], [2.628, 5.949, 0.465], [9.629, 10.286, 7.998]], "Sn": [[0.104, 7.139, 6.985], [9.187, 0.673, 3.183], [0.678, 9.751, 9.044], [1.395, 1.322, 0.906], [8.294, 8.88, 0.34], [3.86, 4.775, 1.735], [3.292, 2.993, 4.396], [5.137, 8.435, 2.383], [0.308, 3.906, 2.349], [7.22, 3.411, 7.36], [5.39, 6.086, 4.676], [7.966, 8.311, 5.031], [3.664, 7.047, 9.7], [9.615, 4.629, 9.148], [6.296, 9.778, 8.259], [4.716, 1.267, 2.258], [7.88, 6.182, 2.158], [2.496, 1.394, 7.04], [9.899, 0.028, 6.037], [8.891, 1.282, 9.254], [4.404, 5.184, 7.263], [7.162, 6.669, 8.156], [5.924, 0.835, 5.599], [0.423, 6.998, 3.968]]}}, "structure_relaxed_by_dft": {"cubic_cell_side_angstrom": 10.659, "positions_angstrom": {"Hf": [[1.983, 9.826, 3.572], [3.606, 9.933, 10.437], [0.618, 7.252, 0.69], [4.88, 2.314, 9.642], [7.496, 3.216, 0.869], [2.047, 4.264, 9.61], [10.549, 3.308, 6.194], [8.212, 3.612, 4.227], [3.272, 8.762, 6.476]], "O": [[6.753, 2.717, 5.471], [3.779, 9.018, 3.691], [7.003, 8.185, 9.467], [5.271, 6.138, 8.851], [1.273, 3.311, 0.585], [1.877, 3.027, 5.757], [7.182, 8.237, 6.9], [6.573, 4.958, 1.075], [4.533, 6.348, 2.82], [0.479, 1.371, 6.933], [2.319, 4.114, 2.939], [9.797, 8.505, 5.909], [0.923, 8.281, 2.495], [4.17, 4.582, 5.312], [7.893, 2.163, 2.69], [9.253, 3.047, 10.456], [4.373, 8.104, 0.525], [6.999, 5.221, 3.804], [4.994, 0.309, 9.261], [5.823, 2.125, 0.83], [9.132, 7.002, 0.844], [0.558, 4.085, 8.064], [0.482, 5.758, 5.639], [3.399, 1.374, 0.353], [4.131, 8.645, 8.525], [1.724, 8.115, 4.98], [4.99, 10.19, 1.35], [0.087, 10.457, 4.201], [5.827, 0.458, 3.687], [7.699, 10.518, 9.951], [0.502, 5.867, 2.292], [8.124, 10.281, 4.821], [2.396, 10.43, 5.729], [6.207, 7.879, 4.212], [2.393, 0.027, 8.655], [4.166, 1.82, 5.879], [6.937, 7.963, 1.691], [10.271, 3.904, 4.195], [2.887, 1.245, 3.248], [0.378, 5.555, 10.155], [0.045, 1.832, 2.306], [10.177, 8.632, 10.18], [8.971, 9.996, 1.816], [7.108, 0.654, 7.256], [9.328, 1.826, 5.088], [5.246, 3.452, 7.894], [4.741, 3.269, 2.92], [4.191, 6.987, 6.122], [1.436, 8.383, 7.644], [2.751, 5.747, 8.323], [2.061, 10.196, 1.402], [5.026, 9.881, 6.51], [2.015, 8.379, 10.176], [3.985, 3.981, 10.537], [6.374, 5.525, 6.551], [8.695, 4.336, 6.111], [6.992, 2.442, 9.393], [8.887, 4.379, 2.134], [9.08, 2.675, 7.805], [0.099, 0.779, 10.08], [8.998, 7.092, 3.773], [7.641, 4.847, 8.908], [2.911, 2.687, 8.579], [9.331, 6.496, 8.132], [2.628, 5.941, 0.463], [9.607, 10.275, 7.992]], "Sn": [[0.124, 7.122, 6.972], [9.18, 0.675, 3.181], [0.674, 9.742, 9.028], [1.39, 1.324, 0.891], [8.284, 8.869, 0.343], [3.906, 4.774, 1.726], [3.286, 2.991, 4.38], [5.123, 8.432, 2.398], [0.305, 3.895, 2.331], [7.204, 3.438, 7.344], [5.385, 6.086, 4.681], [7.961, 8.31, 5.027], [3.666, 7.043, 9.684], [9.609, 4.612, 9.136], [6.258, 9.742, 8.243], [4.722, 1.269, 2.26], [7.852, 6.182, 2.153], [2.494, 1.391, 7.027], [9.877, 0.042, 6.033], [8.864, 1.28, 9.225], [4.389, 5.175, 7.255], [7.16, 6.656, 8.159], [5.935, 0.826, 5.587], [0.423, 6.967, 3.96]]}}, "run_times": ["melt and quench on the learned potential PET-MAD-S 1.6 (with VASP's single points, to correct its pressure), 6 runs (99 to 102 atoms): 2,394 to 7,234 s each on 16 vCPUs (AMD EPYC, Intel Xeon).", "r²SCAN+rVV10 relaxation in VASP, 6 runs (99 to 102 atoms): 496 to 2,019 s each on 16 vCPUs (AMD EPYC, Intel Xeon).", "r²SCAN response to a field in VASP, 4 runs (99 to 102 atoms): 1,183 to 2,076 s each on 16 vCPUs (AMD EPYC, Intel Xeon).", "r²SCAN+rVV10 force constants in VASP, 4 runs (99 to 102 atoms): 431 to 853 s each on 16 vCPUs (AMD EPYC, Intel Xeon).", "r²SCAN+rVV10 elastic constants in VASP, 5 runs (99 atoms): 1,193 to 2,136 s each on 16 vCPUs (AMD EPYC).", "HSE06 levels in VASP, 4 runs (99 to 102 atoms): 242 to 355 s each on 16 vCPUs (AMD EPYC).", "r²SCAN optical spectrum in VASP, 4 runs (99 to 102 atoms): 1,512 to 2,142 s each on 16 vCPUs (Intel Xeon).", "r²SCAN+rVV10 elastic constants in VASP, with no result: 1,232 s on 16 vCPUs (AMD EPYC)."]}